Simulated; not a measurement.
{"formula": "SrCu2CdF8", "space_group": "I-4", "property": "effective masses", "method": {"name": "r²SCAN without spin–orbit coupling or phonons, as the bare bands' conductivity masses, averaged over each edge's carriers at 300 K", "program": "The DFT code and BoltzTraP2 26.3.1"}, "notes": ["A carrier's mass is the harmonic mean over directions.", "The distance to the next band is the least at one k-point, among the states within 0.1 eV of the edge.", "A density-of-states mass is that of one band with both spins which would hold as many carriers.", "Spin–orbit coupling splits a degenerate valence top, and can make the holes' density-of-states mass lighter.", "The moments are held in their order, which a real crystal may have lost at 300 K. Another order, even of nearly the same energy, can halve or double a heavy mass.", "Values are capped at 50 mₑ. A heavier mass is only rough, and the interpolation's noise can make it far too light.", "Coordinates of k are in the reciprocal axes of the conventional cell.", "The remaining notes are on the crystal's structure and ground state.", "r²SCAN can choose the wrong magnetic order, or give one to a crystal that really has none."], "caution": "Some of these results are doubtful; see the notes after them.", "values": {"electron_mass_mₑ": 15, "electron_masses_by_direction_mₑ": {"in the ab plane": 10, "along c": "over 50"}, "electron_density_of_states_mass_mₑ": 9.5, "effective_density_of_conduction_states_at_300_K_per_cm3": 7.4e+20, "conduction_bottom_at": "zone-boundary point k = (0.5, 0.5, 0)", "distance_to_the_next_conduction_band_of_its_spin_eV": 2.83, "distance_to_the_conduction_bottom_of_the_other_spin_eV": 0.17, "hole_mass_mₑ": 34, "hole_masses_by_direction_mₑ": {"in the ab plane": 23, "along c": "over 50"}, "hole_density_of_states_mass_mₑ": 20, "effective_density_of_valence_states_at_300_K_per_cm3": 2.3e+21, "valence_top_at": "Γ", "distance_to_the_next_valence_band_of_its_spin_eV": 0.0, "distance_to_the_valence_top_of_the_other_spin_eV": 0.28}, "structure": {"cell": {"a": 5.526, "c": 10.478}, "sites": [["Sr", "2a", 0, 0, 0], ["Cu", "2b", 0, 0, 0.5], ["Cu", "2c", 0, 0.5, 0.25], ["Cd", "2d", 0, 0.5, 0.75], ["F", "8g", 0.1274, 0.2964, 0.5588], ["F", "8g", 0.1586, 0.7868, 0.1977]], "relaxed_in": "r²SCAN", "starting_structure": "a calculated one from the Alexandria database"}, "ground_state": {"method": "r²SCAN", "program": "dft", "energy_above_hull_meV_per_atom": 82, "magnetic_order": "ferrimagnetic"}, "notes_on_the_results": {"notes": ["Electrons, whose edge lies at the zone-boundary point k = (0.5, 0.5, 0): 10.0 mₑ in the ab plane and 1000 along c, with a harmonic mean of 14.9. Their density-of-states mass, that of one band with both spins which would hold as many carriers as all their valleys do, is 9.51 mₑ. At the edge's own wavevector, the next band of its spin lies 4.51 eV higher. Among the states within 0.1 eV of the edge, that vertical distance falls to about 2.83 eV. The other spin's edge lies about 0.17 eV higher.", "Holes, whose edge lies at Γ: 23.3 mₑ in the ab plane and 430 along c, with a harmonic mean of 34.1. Their density-of-states mass, that of one band with both spins which would hold as many carriers as all their valleys do, is 20.0 mₑ. Two bands of one spin meet at the edge, to within 5 meV. The other spin's edge lies about 0.28 eV lower.", "The gap of these bands, 1.76 eV, is well under HSE06's, 4.95, but HSE06 can overstate the gaps of such compounds, so either may be the nearer.", "The remaining notes are on the crystal's structure and ground state.", "Its opposed Cu moments are equal, as in an antiferromagnet, and it counts as ferrimagnetic only because no symmetry relates their sites.", "Without a U, the gap in r²SCAN of a compound with moments on an open d shell can be several times too narrow."], "on_the_method": {"known_error": "We have no test on magnets or on bands as narrow as its electrons' and holes', whose masses depend strongly on the functional, and whose real carriers often hop as small polarons."}}, "run_times": {"this_property": ["r²SCAN single point with band energies, 4 runs (12 atoms, 256 k-points, spin-polarised): from 14 s (bands at 117 k-points) to 96 s (bands at 320 k-points) on 16 vCPUs, summing to 3.4 min.", "r²SCAN single point with band energies (12 atoms, 256 k-points, bands at 2 k-points, spin-polarised): 45 s on 4 vCPUs (Intel Xeon).", "BoltzTraP2, band interpolation and Boltzmann transport (12 atoms, 8 bands, 144 irreducible k-points): 7 s on 4 vCPUs (Intel Xeon).", "Together these used 57 vCPU-minutes."]}}